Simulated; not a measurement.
{"formula": "PbAmI4", "space_group": "C2/m", "property": "electric field gradients and quadrupole couplings", "method": {"name": "r²SCAN+rVV10", "program": "dft", "known_error": "In our tests on 74 crystals, none a known magnet or with a U, 83 quadrupole couplings lay typically 10% from the measured ones, but small ones can be far off, and in four salts with nearly degenerate d orbitals Fe's Mössbauer splittings were mostly 1.6 to 3 times too large."}, "notes": ["The gradients are for atoms at rest. Vzz is the tensor's principal value of largest size. A coupling is the size of eQVzz/h, for the isotope's tabulated quadrupole moment Q (Stone, IAEA, INDC(NDS)-0833, 2021). A site's number counts its element's sites in the structure's order.", "Spin–orbit coupling is left out, which can move the gradients at and beside Pb, Am and I. In our tests it moved some heavy elements' by next to nothing, and Bi's in Bi₂Se₃ by over half.", "We haven't compared a gradient at Pb with measurement, so the known error doesn't cover it.", "The gradients are those of the magnetic state, whose order, uneven filling of the orbitals or slight distortion can give a site a gradient or an asymmetry that the structure's symmetry forbids. Where it makes a site's atoms differ, the largest is given. An NQR line leaves out the hyperfine field of that order, which would split it.", "The remaining notes are on the crystal's structure and ground state.", "Nearly all the compounds of Am from which the hull is built are copies of like elements' compounds, so a missing competing phase is likelier than usual.", "A partly filled 5f shell has several states in r²SCAN, and a calculation can end in one that is up to 0.1 eV per atom above the lowest, with another gap and another ranking of the magnetic orders. In our tests against measurement, r²SCAN bound trivalent americium too weakly, by about 0.8 eV for each Am atom, and tetravalent by 0.4. So it can make americium divalent where it really isn't.", "The ground state's moments on americium are the spins alone, without the orbital moments that spin–orbit coupling brings. In trivalent americium, the usual kind, the orbital moment cancels the spin, so americium may really have no moment.", "r²SCAN puts the filled 5f levels of americium too high and the empty ones too low, so the real gap may be much wider than r²SCAN's, as it was by 1.5 to 2 eV in our tests of three dioxides.", "With spin–orbit coupling a gap in r²SCAN+rVV10 is usually too narrow, so it needn't be nearer the real one than the gap without.", "r²SCAN+rVV10 can choose the wrong magnetic order, or give one to a crystal that really has none."], "caution": "The crystal's structure or ground state is in some doubt; see the notes after the results.", "structure": {"cell": {"a": 16.114, "b": 4.571, "c": 7.96, "beta": 119.44}, "sites": [["Pb", "2a", 0, 0, 0], ["Am", "2d", 0, 0.5, 0.5], ["I", "4i", 0.1317, 0, 0.7973], ["I", "4i", 0.3674, 0, 0.6994]], "relaxed_in": "r²SCAN+rVV10", "starting_structure": "a guess, made by putting other elements into another crystal's structure, with its cell estimated from like compounds, by learned potentials and a fit to DFT's volumes"}, "values": {"sites": {"Pb": {"Vzz_1e21_V_per_m2": 1.63, "asymmetry": 0.35}, "Am": {"Vzz_1e21_V_per_m2": null}, "I1": {"Vzz_1e21_V_per_m2": 11.2, "asymmetry": 0.08, "Vzz_axis": "towards a neighbouring Pb", "isotope": "127I", "quadrupole_coupling_size_MHz": 187, "highest_NQR_line_MHz": 56.1}, "I2": {"Vzz_1e21_V_per_m2": -11.3, "asymmetry": 0.06, "Vzz_axis": "towards a neighbouring Am", "isotope": "127I", "quadrupole_coupling_size_MHz": 188, "highest_NQR_line_MHz": 56.3}}}, "ground_state": {"method": "r²SCAN+rVV10", "program": "dft", "energy_above_hull_meV_per_atom": 7, "magnetic_order": "antiferromagnetic", "kind_of_order_is_decided_in_this_method": false}, "notes_on_the_results": {"notes": ["In 10²¹ V/m², Vzz comes out as +1.17 (asymmetry 0.29) at Am. That isn't given as a value, since the f shell may be partly filled, and this calculation can't be relied on for which of its orbitals are filled.", "By Löwdin's projections, I1's p orbital along the axis of Vzz holds 1.68 electrons, and the two across it 1.78 each on average; I2's p orbital along the axis of Vzz holds 1.81 electrons, and the two across it 1.72 each on average. These counts move charge from anions to cations, so they compare only between sites with like neighbours, and to about 0.03 electron. In our tests an imbalance of under 0.2 electron followed the gradient poorly.", "The remaining notes are on the crystal's structure and ground state.", "The magnetic order is undecided, since the lowest states are too close to rank with confidence."]}, "run_times": {"this_property": ["r²SCAN+rVV10 single point with electric field gradients (12 atoms, 100 k-points, spin-polarised): 68 s on 16 vCPUs (Intel Xeon).", "r²SCAN+rVV10 single point (12 atoms, 100 k-points, spin-polarised): 69 s on 16 vCPUs (Intel Xeon).", "Together these used 37 vCPU-minutes."]}}